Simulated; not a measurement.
{"formula": "La6Sn2CO", "space_group": "Fm-3m", "property": "Bader charges", "method": {"name": "r²SCAN, with Bader's analysis of the density", "program": "our DFT code", "known_error": "In our tests on over 100 crystals, our DFT code's and VASP's mean charges of an element differed by 0.01 e in the median, and by about 0.3 e at most, in perchlorates, where our DFT code's match a calculation with all the electrons."}, "notes": ["A Bader charge is not an oxidation state: in a salt it's usually smaller, and in an alloy it also counts how the atoms share the space.", "Our own script averages the atoms' charges, and gives any maximum of the density on a bond between two like atoms of a non-metal or metalloid to those atoms.", "Electrons between the atoms, as in an electride, count as an atom's unless the density has a maximum there.", "The values leave out spin–orbit coupling."], "values": {"mean_charges_e": {"La": 1.26, "Sn": -1.99, "C": -2.07, "O": -1.48}, "mean_basin_volumes_Å3": {"La": 25.0, "Sn": 45.8, "C": 16.8, "O": 13.2}}, "structure": {"cell": {"a": 10.278}, "sites": [["La", "24e", 0.2484, 0, 0], ["Sn", "8c", 0.25, 0.25, 0.25], ["C", "4a", 0, 0, 0], ["O", "4b", 0.5, 0.5, 0.5]], "relaxed_in": "r²SCAN", "starting_structure": "a calculated one from the Alexandria database"}, "ground_state": {"method": "r²SCAN", "program": "our DFT code", "energy_above_hull_meV_per_atom": 0, "magnetic_order": "none"}, "run_times": {"this_property": ["Our DFT code, r²SCAN single point with Bader charges (10 atoms, 7×7×7 k-mesh): 17 s on 4 vCPUs (AMD EPYC)."]}}